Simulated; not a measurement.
{"formula": "MoOF", "space_group": "C2/m", "property": "band gap", "method": {"name": "HSE06, without phonons or spin–orbit coupling", "program": "our DFT code", "known_error": "In our one test on a magnet of a 4d or 5d metal HSE06's gap was about 2 eV wider than the measured one, and in 44 magnetic insulators of 3d metals it missed by 0.7 eV on average."}, "notes": ["Whether the gap is direct is judged in the zone of the magnetic cell, which is twice as large as the crystal's primitive cell and folds its bands.", "Excitations within a partly filled d shell can absorb light far below this gap.", "An atomic sphere holds only a third to three quarters of a 4d or 5d ion's spin.", "The remaining notes are on the crystal's structure and ground state.", "In r²SCAN+U, our DFT code puts Mo₂O₃, of which our lists have no measured sample, 0.2 eV per Mo below a mixture of Mo and MoO₂, with the metal at its fitted energy. VASP, whose U acts on other orbitals, puts it 0.1 eV above. So the energy of a reaction in which trivalent Mo changes its valence is unsure by a few tenths of an eV per Mo, which can bear on the energy above the hull.", "r²SCAN+U+rVV10 can choose the wrong magnetic order, or give one to a crystal that really has none."], "caution": "The crystal's structure or ground state is in some doubt; see the notes after the results.", "structure": {"cell": {"a": 9.784, "b": 3.331, "c": 5.854, "beta": 127.28}, "sites": [["Mo", "4i", 0.24, 0, 0.2589], ["O", "4i", 0.365, 0, 0.6938], ["F", "4i", 0.1368, 0, 0.7994]], "relaxed_in": "r²SCAN+U+rVV10 (U = 2.7 eV on Mo)", "starting_structure": "a calculated one from the Alexandria database"}, "values": {"band_gap_eV": 2.75, "gap_type": "indirect", "least_direct_gap_eV": 2.82, "sizes_of_the_largest_moments_within_atomic_spheres_μB": {"Mo": 1.68}}, "ground_state": {"method": "r²SCAN+U+rVV10", "program": "our DFT code", "energy_above_hull_meV_per_atom": 194, "band_gap_eV": 2.94, "magnetic_order": "antiferromagnetic"}, "notes_on_the_results": {"notes": ["The remaining notes are on the crystal's structure and ground state.", "Another structure of this formula, one built by analogy with a form of CrOF, in space group P2_1/c, lies 122 meV per atom below the crystal.", "A U works against bonds between atoms of Mo or W, and favours moments in their place. In this crystal, atoms of Mo or W have moments, and their polyhedra share edges or faces. Not all such neighbours really bond. But if these do, their moments, their couplings and the gap may be false, and a form with shorter bonds may be more stable. An oxide may also seem much more stable than it is: of 36 with such moments, the U lowered the energy above the hull in 28, and by over 100 meV per atom in 11.", "The gap in r²SCAN+U+rVV10 may be too narrow, but a U on Mo or W can also open a gap in a crystal that is really a metal."]}, "run_times": {"this_property": ["Our DFT code, HSE06 single point with band energies, 2 runs (12 atoms, 72 k-points, spin-polarised): 24 s (bands at 1 k-point) and 28 s (bands at 7 k-points) on 16 vCPUs (AMD EPYC).", "Our DFT code, PBEsol+U single point (12 atoms, 30 k-points, spin-polarised): 6 s on 4 vCPUs (AMD EPYC).", "Our DFT code, HSE06 single point (12 atoms, 72 k-points, spin-polarised): 20 s on 16 vCPUs (AMD EPYC).", "Together these used 20 vCPU-minutes."]}}